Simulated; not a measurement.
{"material": "amorphous Ga₁O₀.₉₁N₀.₃₉ on 4H-SiC", "family": "amorphous insulators on GaN and silicon carbide", "design": {"channel": "4H-SiC", "host": "Ga", "guest": null, "share": 0.4, "nitrogen": 0.3}, "what": "one cell of amorphous Ga₁O₀.₉₁N₀.₃₉", "formula": "Ga56N22O51", "method": "Quenched from the melt with the learned potential PET-MAD, which also gave the vibrations, and relaxed with its cell in r²SCAN (our DFT code). The gap with vibrations is from one snapshot, so its difference from the gap at rest is noisy. A gap is at Γ. It passes over one filled level for every 20 anions, and up to as many empty ones that are spread over fewer than ten atoms. The optical permittivity is from r²SCAN in VASP.", "check_against_measurements": {"summary": "Barriers for holes were compared with 18 photoemission values from three groups, mostly of simple oxides on GaN. A change of insulator within one group's values was 0.63 eV off, against 1.03 eV for predicting no change, but among the metal oxides alone it was hardly better than predicting no change. Barriers for electrons failed the same check (1.6 eV off, no better than no change), and oxynitrides, the interface's own dipole and the other properties are unchecked.", "properties": {"barrier for holes": {"bar": "missed, with an error in a change of 0.63 eV, where 0.5 was allowed and predicting no change gives 1.03", "least_change_taken_as_resolved": "0.65 eV"}}, "failed": {"barrier for electrons": "an error in a change of 1.63 eV, against a bar of 0.50 and 1.60 for predicting no change"}}, "known_limit": "Against 12 measured cases on GaN and SiC, ten of this method's conduction edges were within about 0.8 eV, as often high as low. MgO's was about 3 eV too low, and that of an oxide of Al and Ti 1.5 eV too high. So a change in the barrier for electrons between insulators was no better than predicting none.", "caveats": ["By our own rule, a cell is partly crystallised if its cations' strongest Bragg peak is over half a perfect crystal's. Glassy ones have 0.15 to 0.4 of it, and some lie between.", "The hybrid's gaps of these glasses can miss those of real films by about 2 eV either way. Silica's is 9.9 eV against a measured 8.9 (Afanas'ev and Stesmans, 2000), and MgO's barriers on GaN are 2.3 eV for holes and 0.1 for electrons, against a measured 1.2 and 2.8 (Supardan and colleagues, 2019)."], "quench_ps": 15.3, "partly_crystallised": false, "density_g_cm3": 5.483, "optical_permittivity_zz": 4.363, "gap_ev": {"r2scan": 1.991, "hse06": 3.026, "dielectric_dependent_pbe0": 3.565, "dielectric_dependent_pbe0_with_vibrations": 3.264}, "cations": {"Ga": {"anions_around": 4.232, "median_bond_angstrom": 1.91}}, "largest_force_left_ev_angstrom": 0.046, "structure_from_learned_potential": {"lattice_angstrom": [[11.542, 0.0, 0.0], [0.0, 11.542, 0.0], [0.0, 0.0, 11.542]], "sites_fractional": [["O", 0.8451, 0.4666, 0.4573], ["Ga", 0.906, 0.6805, 0.1793], ["O", 0.9851, 0.0903, 0.1447], ["Ga", 0.9643, 0.3371, 0.7877], ["O", 0.753, 0.5258, 0.8146], ["O", 0.0658, 0.6259, 0.1599], ["O", 0.1401, 0.1533, 0.9681], ["O", 0.418, 0.9764, 0.5792], ["Ga", 0.2312, 0.839, 0.3494], ["Ga", 0.5496, 0.4684, 0.5893], ["O", 0.1374, 0.8539, 0.2149], ["O", 0.2562, 0.5077, 0.8095], ["N", 0.399, 0.4565, 0.2249], ["O", 0.487, 0.901, 0.9786], ["Ga", 0.1671, 0.4169, 0.7087], ["O", 0.5472, 0.2535, 0.1093], ["Ga", 0.0946, 0.5947, 0.3627], ["O", 0.0272, 0.567, 0.9409], ["Ga", 0.0, 0.6303, 0.7966], ["Ga", 0.7681, 0.3144, 0.4439], ["Ga", 0.8987, 0.81, 0.4076], ["Ga", 0.4585, 0.8876, 0.1358], ["Ga", 0.8053, 0.329, 0.194], ["Ga", 0.8471, 0.1007, 0.3361], ["Ga", 0.2858, 0.3528, 0.302], ["Ga", 0.2595, 0.9816, 0.6093], ["N", 0.4921, 0.7714, 0.422], ["Ga", 0.6013, 0.4877, 0.8666], ["Ga", 0.3794, 0.6545, 0.4662], ["Ga", 0.6044, 0.1832, 0.2557], ["O", 0.6109, 0.8624, 0.197], ["N", 0.4348, 0.726, 0.1574], ["O", 0.1557, 0.3963, 0.0531], ["O", 0.4613, 0.5091, 0.4595], ["Ga", 0.0545, 0.0132, 0.4722], ["O", 0.7247, 0.0646, 0.2336], ["O", 0.3888, 0.2888, 0.4053], ["O", 0.6036, 0.1436, 0.6626], ["N", 0.6444, 0.5797, 0.274], ["Ga", 0.422, 0.6602, 0.0012], ["Ga", 0.1805, 0.5146, 0.951], ["N", 0.934, 0.6614, 0.34], ["N", 0.1288, 0.4265, 0.3196], ["O", 0.8839, 0.8479, 0.1652], ["Ga", 0.5392, 0.4487, 0.3235], ["Ga", 0.6774, 0.6309, 0.7139], ["Ga", 0.0702, 0.4562, 0.1714], ["Ga", 0.7767, 0.7441, 0.9379], ["O", 0.6683, 0.359, 0.5761], ["Ga", 0.7039, 0.0476, 0.5807], ["O", 0.753, 0.8993, 0.9799], ["O", 0.9356, 0.3376, 0.9424], ["O", 0.7254, 0.4143, 0.0596], ["O", 0.9155, 0.4482, 0.1565], ["Ga", 0.3477, 0.2814, 0.5542], ["N", 0.5239, 0.5542, 0.7285], ["Ga", 0.231, 0.2488, 0.0528], ["O", 0.3462, 0.9465, 0.3182], ["O", 0.7441, 0.7641, 0.3969], ["Ga", 0.1529, 0.7417, 0.0933], ["Ga", 0.9703, 0.479, 0.5576], ["O", 0.4997, 0.0921, 0.3335], ["Ga", 0.7701, 0.5966, 0.3976], ["Ga", 0.4551, 0.3903, 0.0822], ["Ga", 0.515, 0.8187, 0.8453], ["O", 0.0245, 0.0791, 0.617], ["N", 0.2518, 0.6704, 0.3472], ["O", 0.1339, 0.8265, 0.9704], ["N", 0.5278, 0.53, 0.0111], ["Ga", 0.9159, 0.1021, 0.7295], ["O", 0.2664, 0.1469, 0.6009], ["O", 0.704, 0.7769, 0.6568], ["O", 0.2197, 0.3776, 0.5662], ["O", 0.6342, 0.7151, 0.8697], ["N", 0.6597, 0.3295, 0.3114], ["N", 0.7989, 0.9911, 0.7059], ["O", 0.2643, 0.6148, 0.0538], ["O", 0.8023, 0.2141, 0.0761], ["Ga", 0.1154, 0.2208, 0.5886], ["O", 0.0781, 0.6011, 0.5229], ["N", 0.6051, 0.3222, 0.8541], ["N", 0.9436, 0.9654, 0.363], ["Ga", 0.6326, 0.7753, 0.5133], ["Ga", 0.0072, 0.9507, 0.2037], ["O", 0.9493, 0.8024, 0.5666], ["O", 0.6307, 0.9422, 0.4916], ["Ga", 0.4766, 0.0544, 0.7097], ["O", 0.3582, 0.3305, 0.9664], ["O", 0.8838, 0.744, 0.8128], ["N", 0.0045, 0.4842, 0.7169], ["N", 0.265, 0.2229, 0.2058], ["Ga", 0.1163, 0.7481, 0.585], ["Ga", 0.4428, 0.2862, 0.8268], ["Ga", 0.3702, 0.6157, 0.7398], ["O", 0.7739, 0.1474, 0.4789], ["Ga", 0.2058, 0.1224, 0.8214], ["O", 0.6655, 0.5983, 0.5402], ["Ga", 0.4804, 0.9507, 0.4274], ["Ga", 0.2187, 0.8279, 0.839], ["Ga", 0.4725, 0.062, 0.9641], ["N", 0.8074, 0.6339, 0.054], ["N", 0.2176, 0.9683, 0.7634], ["N", 0.3715, 0.7337, 0.8561], ["Ga", 0.3359, 0.6084, 0.2179], ["Ga", 0.6655, 0.5569, 0.1097], ["O", 0.8423, 0.2504, 0.7199], ["N", 0.3916, 0.13, 0.8344], ["Ga", 0.9512, 0.1684, 0.0097], ["N", 0.8859, 0.2591, 0.3194], ["N", 0.1699, 0.8875, 0.4985], ["Ga", 0.7265, 0.0055, 0.8591], ["Ga", 0.0344, 0.2923, 0.3723], ["O", 0.3058, 0.6737, 0.6049], ["Ga", 0.6701, 0.2551, 0.9947], ["Ga", 0.8749, 0.4806, 0.9971], ["O", 0.8953, 0.0831, 0.8875], ["O", 0.119, 0.7273, 0.7437], ["Ga", 0.8493, 0.8384, 0.6844], ["Ga", 0.3565, 0.1038, 0.255], ["O", 0.6311, 0.1001, 0.9476], ["O", 0.5743, 0.9444, 0.774], ["Ga", 0.5666, 0.7271, 0.2773], ["Ga", 0.6813, 0.2782, 0.713], ["Ga", 0.744, 0.932, 0.1406], ["O", 0.9994, 0.3238, 0.529], ["N", 0.1137, 0.2602, 0.7546], ["O", 0.4127, 0.0404, 0.1146], ["O", 0.1142, 0.1585, 0.424], ["O", 0.4408, 0.3364, 0.6708]]}, "structure_after_r2scan": {"lattice_angstrom": [[11.257, 0.225, 0.026], [0.225, 11.557, 0.101], [0.026, 0.101, 11.712]], "sites_fractional": [["O", 0.8502, 0.4621, 0.4484], ["Ga", 0.9038, 0.6812, 0.1795], ["O", 0.9954, 0.0854, 0.139], ["Ga", 0.9595, 0.3349, 0.7857], ["O", 0.758, 0.5256, 0.835], ["O", 0.0636, 0.6257, 0.1536], ["O", 0.1419, 0.1581, 0.9699], ["O", 0.4218, 0.9663, 0.5815], ["Ga", 0.2313, 0.8365, 0.3477], ["Ga", 0.5767, 0.4936, 0.5823], ["O", 0.1426, 0.8495, 0.2098], ["O", 0.2567, 0.5061, 0.8095], ["N", 0.3994, 0.4578, 0.2254], ["O", 0.4649, 0.9005, 0.9784], ["Ga", 0.1702, 0.4124, 0.7115], ["O", 0.5477, 0.2554, 0.1139], ["Ga", 0.0979, 0.5907, 0.3674], ["O", 0.0239, 0.5646, 0.935], ["Ga", 0.9976, 0.6252, 0.7911], ["Ga", 0.7745, 0.3123, 0.4409], ["Ga", 0.8971, 0.8096, 0.4051], ["Ga", 0.4485, 0.8891, 0.1364], ["Ga", 0.8076, 0.3242, 0.1914], ["Ga", 0.8464, 0.0987, 0.337], ["Ga", 0.29, 0.3542, 0.3045], ["Ga", 0.2591, 0.9781, 0.6093], ["N", 0.4922, 0.7743, 0.421], ["Ga", 0.6019, 0.4782, 0.8694], ["Ga", 0.381, 0.6576, 0.4654], ["Ga", 0.5992, 0.1856, 0.2603], ["O", 0.6063, 0.8656, 0.1918], ["N", 0.4325, 0.727, 0.1547], ["O", 0.1548, 0.399, 0.0563], ["O", 0.4701, 0.5156, 0.4616], ["Ga", 0.0559, 0.012, 0.4709], ["O", 0.7227, 0.0654, 0.2362], ["O", 0.3985, 0.3013, 0.4113], ["O", 0.5921, 0.1473, 0.6548], ["N", 0.6448, 0.5787, 0.2703], ["Ga", 0.4201, 0.664, 0.9997], ["Ga", 0.1821, 0.5138, 0.9522], ["N", 0.9372, 0.6609, 0.3383], ["N", 0.1286, 0.4267, 0.3221], ["O", 0.8833, 0.8483, 0.1672], ["Ga", 0.5402, 0.4484, 0.3257], ["Ga", 0.6799, 0.6451, 0.7463], ["Ga", 0.0695, 0.4586, 0.175], ["Ga", 0.7784, 0.7494, 0.9463], ["O", 0.6714, 0.3605, 0.5741], ["Ga", 0.7001, 0.0487, 0.5799], ["O", 0.7559, 0.903, 0.9826], ["O", 0.9354, 0.3356, 0.9386], ["O", 0.7234, 0.412, 0.0589], ["O", 0.9141, 0.4438, 0.1531], ["Ga", 0.3567, 0.2886, 0.5589], ["N", 0.5363, 0.5578, 0.7275], ["Ga", 0.2308, 0.2504, 0.0577], ["O", 0.3453, 0.9433, 0.3122], ["O", 0.7408, 0.7678, 0.3843], ["Ga", 0.1495, 0.7419, 0.0884], ["Ga", 0.9725, 0.4733, 0.5545], ["O", 0.4936, 0.0936, 0.338], ["Ga", 0.7753, 0.5959, 0.3871], ["Ga", 0.4549, 0.3938, 0.0842], ["Ga", 0.503, 0.8273, 0.8454], ["O", 0.0288, 0.0765, 0.6151], ["N", 0.2529, 0.6681, 0.3486], ["O", 0.1209, 0.8243, 0.965], ["N", 0.525, 0.5296, 0.0084], ["Ga", 0.9173, 0.0994, 0.7273], ["O", 0.2802, 0.1463, 0.6011], ["O", 0.6973, 0.7752, 0.6583], ["O", 0.216, 0.3769, 0.5672], ["O", 0.6301, 0.7257, 0.8809], ["N", 0.662, 0.3273, 0.3112], ["N", 0.7969, 0.9923, 0.707], ["O", 0.264, 0.6152, 0.0505], ["O", 0.807, 0.2091, 0.0761], ["Ga", 0.1216, 0.2177, 0.5889], ["O", 0.0771, 0.5987, 0.524], ["N", 0.6047, 0.3157, 0.855], ["N", 0.9471, 0.9625, 0.3619], ["Ga", 0.6371, 0.7718, 0.5105], ["Ga", 0.007, 0.9479, 0.2035], ["O", 0.9438, 0.8017, 0.5629], ["O", 0.6372, 0.941, 0.4913], ["Ga", 0.466, 0.0578, 0.7074], ["O", 0.3576, 0.3319, 0.9722], ["O", 0.873, 0.7385, 0.8097], ["N", 0.0011, 0.4808, 0.713], ["N", 0.2598, 0.2275, 0.2113], ["Ga", 0.1202, 0.743, 0.5834], ["Ga", 0.4367, 0.2869, 0.832], ["Ga", 0.3719, 0.6135, 0.7397], ["O", 0.7753, 0.1455, 0.4793], ["Ga", 0.2081, 0.1234, 0.8238], ["O", 0.6806, 0.6056, 0.5269], ["Ga", 0.4815, 0.9505, 0.4283], ["Ga", 0.21, 0.827, 0.8362], ["Ga", 0.4678, 0.0609, 0.964], ["N", 0.8048, 0.6352, 0.0578], ["N", 0.2231, 0.9691, 0.7641], ["N", 0.3673, 0.7321, 0.8523], ["Ga", 0.3371, 0.6111, 0.2176], ["Ga", 0.6628, 0.5566, 0.1084], ["O", 0.8391, 0.2482, 0.7187], ["N", 0.3867, 0.1327, 0.8369], ["Ga", 0.9589, 0.1651, 0.0055], ["N", 0.8921, 0.2529, 0.3168], ["N", 0.1733, 0.8831, 0.4987], ["Ga", 0.7299, 0.0088, 0.8615], ["Ga", 0.0409, 0.2873, 0.3715], ["O", 0.3056, 0.6716, 0.6043], ["Ga", 0.6705, 0.2509, 0.9976], ["Ga", 0.8726, 0.4801, 0.993], ["O", 0.8986, 0.0826, 0.8846], ["O", 0.1126, 0.7283, 0.7407], ["Ga", 0.8448, 0.8381, 0.6824], ["Ga", 0.3499, 0.1005, 0.2551], ["O", 0.6291, 0.0977, 0.9548], ["O", 0.5694, 0.9518, 0.7817], ["Ga", 0.5701, 0.731, 0.2774], ["Ga", 0.6723, 0.2758, 0.709], ["Ga", 0.7407, 0.9371, 0.1409], ["O", 0.9986, 0.3166, 0.5263], ["N", 0.1145, 0.2565, 0.7523], ["O", 0.4118, 0.0466, 0.1157], ["O", 0.1245, 0.1519, 0.4256], ["O", 0.4299, 0.3438, 0.6845]]}, "run_times": ["r²SCAN and HSE06 on the channel's crystal in our DFT code (8 atoms): 8 s on 16 vCPUs (Intel Xeon).", "melt, quench and vibrations of the glass with PET-MAD, 6 runs (129 atoms): 2,944 to 3,300 s each on 4 vCPUs (AMD EPYC).", "r²SCAN relaxation of the glass in our DFT code, 6 runs (129 atoms): 248 to 1,184 s each on 16 vCPUs (Intel Xeon).", "levels of the glass in our DFT code, once with HSE06 and twice with dielectric-dependent PBE0, 6 runs (129 atoms): 490 to 1,210 s each on 16 vCPUs (AMD EPYC, Intel Xeon).", "melt and quench of the insulator on the channel with PET-MAD, 10 runs (303 atoms): 1,044 to 2,147 s each on 16 vCPUs (AMD EPYC).", "r²SCAN relaxation of the stack in our DFT code, 10 runs (399 atoms): 216 to 595 s each on 16 vCPUs (Intel Xeon)."]}